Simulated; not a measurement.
{"formula": "AuGaS2", "space_group": "Cc", "property": "infrared spectrum", "method": {"name": "r²SCAN, from the harmonic vibrations at Γ and the Born charges", "program": "dft", "known_error": "In our tests of r²SCAN on 200 measured infrared and Raman lines of 41 crystals, half of the frequencies were within 1.6% and nine in ten within 7%, soft ones worst, but no intensity was compared with a measurement."}, "notes": ["By symmetry, the optical modes are 10A′ + 11A″, seen in both Raman and infrared spectra.", "Only a few kinds of bond are examined in naming a mode's motion, so it may also stretch others.", "The lines are at their harmonic, transverse frequencies. Stability away from Γ wasn't calculated. Intensities are areas, averaged over directions and for a mole of the formula as it's written. A relative one has the largest as 100. Brackets give the direction of the field that is absorbed. Only the main shares of the kinetic energy are given.", "The values leave out spin–orbit coupling.", "The remaining notes are on the crystal's structure and ground state.", "The gap in r²SCAN is typically 20 to 30% too narrow, by our tests.", "With spin–orbit coupling a gap in r²SCAN is usually too narrow, so it needn't be nearer the real one than the gap without."], "caution": "The crystal's structure or ground state is in some doubt; see the notes after the results.", "structure": {"cell": {"a": 8.648, "b": 8.611, "c": 6.265, "beta": 131.18}, "sites": [["Au", "4a", 0, 0.0125, 0], ["Ga", "4a", 0.0865, 0.3797, 0.4597], ["S", "4a", 0.1691, 0.38, 0.1793], ["S", "4a", 0.2568, 0.1706, 0.7707]], "relaxed_in": "r²SCAN", "starting_structure": "a calculated one from the Alexandria database"}, "values": {"infrared_active_lines": 21, "strongest_line_cm-1": 369, "its_intensity_km_per_mol": 199, "total_intensity_km_per_mol": 933, "highest_polar_longitudinal_frequency_cm-1": 401, "lines": [{"frequency_cm-1": 58, "symmetry": "A″ (∥ b)", "relative_intensity": 0, "raman_active": true, "kinetic_energy": "Au 95%"}, {"frequency_cm-1": 62, "symmetry": "A′ (⊥ b)", "relative_intensity": 0, "raman_active": true, "kinetic_energy": "Au 73%, Ga 17%"}, {"frequency_cm-1": 70, "symmetry": "A″ (∥ b)", "relative_intensity": 0, "raman_active": true, "kinetic_energy": "Au 88%"}, {"frequency_cm-1": 75, "symmetry": "A′ (⊥ b)", "relative_intensity": 1, "raman_active": true, "kinetic_energy": "Au 59%, Ga 29%"}, {"frequency_cm-1": 91, "symmetry": "A″ (∥ b)", "relative_intensity": 0, "raman_active": true, "kinetic_energy": "Ga 36%, Au 34%, S 29%"}, {"frequency_cm-1": 111, "symmetry": "A′ (⊥ b)", "relative_intensity": 11, "raman_active": true, "kinetic_energy": "Ga 56%, Au 26%, S 17%"}, {"frequency_cm-1": 131, "symmetry": "A″ (∥ b)", "relative_intensity": 0, "raman_active": true, "kinetic_energy": "Ga 57%, S 41%"}, {"frequency_cm-1": 135, "symmetry": "A′ (⊥ b)", "relative_intensity": 7, "raman_active": true, "kinetic_energy": "Ga 69%, S 29%"}, {"frequency_cm-1": 146, "symmetry": "A″ (∥ b)", "relative_intensity": 1, "raman_active": true, "kinetic_energy": "Ga 75%, S 25%"}, {"frequency_cm-1": 204, "symmetry": "A′ (⊥ b)", "relative_intensity": 16, "raman_active": true, "kinetic_energy": "S 85%"}, {"frequency_cm-1": 228, "symmetry": "A″ (∥ b)", "relative_intensity": 0, "raman_active": true, "kinetic_energy": "S 56%, Ga 39%"}, {"frequency_cm-1": 276, "symmetry": "A′ (⊥ b)", "relative_intensity": 76, "raman_active": true, "kinetic_energy": "S 86%", "motion": "stretches Au–S"}, {"frequency_cm-1": 291, "symmetry": "A″ (∥ b)", "relative_intensity": 40, "raman_active": true, "kinetic_energy": "S 77%, Ga 19%", "motion": "stretches Ga–S and Au–S"}, {"frequency_cm-1": 301, "symmetry": "A′ (⊥ b)", "relative_intensity": 32, "raman_active": true, "kinetic_energy": "S 68%, Ga 26%", "motion": "stretches Ga–S"}, {"frequency_cm-1": 316, "symmetry": "A″ (∥ b)", "relative_intensity": 53, "raman_active": true, "kinetic_energy": "S 75%, Ga 19%", "motion": "stretches Au–S and Ga–S"}, {"frequency_cm-1": 325, "symmetry": "A″ (∥ b)", "relative_intensity": 22, "raman_active": true, "kinetic_energy": "S 91%", "motion": "stretches Ga–S"}, {"frequency_cm-1": 337, "symmetry": "A′ (⊥ b)", "relative_intensity": 14, "raman_active": true, "kinetic_energy": "S 86%", "motion": "stretches Ga–S"}, {"frequency_cm-1": 345, "symmetry": "A′ (⊥ b)", "relative_intensity": 70, "raman_active": true, "kinetic_energy": "S 82%, Ga 15%", "motion": "stretches Ga–S"}, {"frequency_cm-1": 350, "symmetry": "A″ (∥ b)", "relative_intensity": 21, "raman_active": true, "kinetic_energy": "S 87%", "motion": "stretches Ga–S"}, {"frequency_cm-1": 369, "symmetry": "A′ (⊥ b)", "relative_intensity": 100, "raman_active": true, "kinetic_energy": "S 85%", "motion": "stretches Ga–S and Au–S"}, {"frequency_cm-1": 400, "symmetry": "A″ (∥ b)", "relative_intensity": 3, "raman_active": true, "kinetic_energy": "S 89%", "motion": "stretches Ga–S and Au–S"}]}, "ground_state": {"method": "r²SCAN", "program": "dft", "energy_above_hull_meV_per_atom": 34, "magnetic_order": "none"}, "notes_on_the_results": {"notes": ["The Born charges, as means over directions and each element's atoms, are 0.49 for Au, 2.84 for Ga and −1.66 for S. A line's dipole needn't follow from the mean Born charges, since their principal values run from 0.20 to 0.79 for Au and from −2.59 to −1.05 for S.", "The remaining notes are on the crystal's structure and ground state.", "Learned potentials relaxed some other structures of this formula and put them higher, and DFT didn't calculate them, so one may still be lower."]}, "run_times": {"this_property": ["r²SCAN DFPT Γ-point phonons, permittivity and Born charges with their ground state (8 atoms, 100 k-points, further k-points of its own for the field's response): 90 s on 16 vCPUs (Intel Xeon)."]}}